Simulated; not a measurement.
{"formula": "K2Fe2O(C2O4)2Cl2·4H2O", "space_group": "Fdd2", "property": "refractive index and optical absorption", "method": {"name": "r²SCAN+U+rVV10 by independent particles, moved to HSE06's gap, without excitons, local fields, phonons or spin–orbit coupling", "program": "dft", "known_error": "We have no test on magnets, and in our tests on 54 other crystals with direct gaps over 1.2 eV, it missed the refractive index measured below the gap by 3% on average."}, "notes": ["In a magnet one shift for all transitions is crude, and those within an ion's own shell, which colour many such crystals, are missing.", "The onsets share the error of HSE06's gap. In our tests on 44 magnetic insulators of 3d metals, HSE06 missed the measured gap, mostly an edge of absorption, by 0.7 eV on average, and was usually too wide.", "Coordinates of k are in the reciprocal axes of the conventional cell.", "The remaining notes are on the crystal's structure and ground state.", "In our tests on oxides, the gap in r²SCAN with a U missed measured ones by 0.5 eV on average, and was about as often too wide as too narrow.", "r²SCAN+U+rVV10 can choose the wrong magnetic order, or give one to a crystal that really has none."], "structure": {"cell": {"a": 15.082, "b": 23.925, "c": 8.35}, "sites": [["K", "16b", 0.0238, 0.0788, 0], ["Fe", "16b", 0.0703, 0.4462, 0.893], ["H", "16b", 0.0233, 0.3027, 0.3624], ["H", "16b", 0.083, 0.2302, 0.1727], ["H", "16b", 0.1182, 0.491, 0.2637], ["H", "16b", 0.0812, 0.3042, 0.5124], ["C", "16b", 0.0458, 0.11, 0.6023], ["C", "16b", 0.059, 0.1383, 0.4389], ["O", "8a", 0, 0, 0.3078], ["O", "16b", 0.0102, 0.4289, 0.108], ["O", "16b", 0.0152, 0.1193, 0.3242], ["O", "16b", 0.0666, 0.3258, 0.4177], ["O", "16b", 0.0918, 0.128, 0.7155], ["O", "16b", 0.1092, 0.4883, 0.3782], ["O", "16b", 0.1131, 0.1783, 0.4334], ["Cl", "16b", 0.0721, 0.2574, 0.7545]], "relaxed_in": "r²SCAN+U+rVV10 (U = 2.5 eV on Fe)", "starting_structure": "a measured one from the Crystallography Open Database"}, "values": {"refractive_index_at_long_wavelengths": 1.67, "electronic_permittivity": 2.77, "refractive_index_at_589_nm": 1.7, "refractive_index_at_589_nm_by_polarisation": {"along a": 1.72, "along b": 1.73, "along c": 1.66}, "birefringence_at_long_wavelengths": 0.053, "birefringence_at_589_nm": 0.069, "abbe_number": 24, "onset_of_direct_absorption_at_1_per_μm_eV": 4.03, "onset_above_band_gap_eV": 0.22, "onset_of_direct_absorption_at_10_per_μm_eV": 4.09, "direct_absorption_at_589_nm_per_μm": 0, "efficiency_of_an_ideal_solar_cell_0.5_μm_thick_by_direct_absorption_percent": 0.1}, "ground_state": {"method": "r²SCAN+U+rVV10", "program": "dft", "energy_above_hull_meV_per_atom": 72, "magnetic_order": "antiferromagnetic"}, "notes_on_the_results": {"notes": ["Every transition is moved up by 1.01 eV, which makes the least direct gap 3.81 eV, as in HSE06. That is also its band gap.", "The transition across r²SCAN+U+rVV10's least direct gap, at the zone-boundary point k = (1, 0, 0), is weak: its Kane energy 2|p|²/m is 0.02 eV, as a mean over polarisations (0.00 along a, 0.06 along b and 0.00 along c). That is summed over the 2 transitions within about 0.03 eV of the lowest. No transition at that point up to 3.0 eV higher has a mean Kane energy of 1 eV.", "Some polarisation reaches 1 per μm at 3.82 eV, and at 4.13 eV all of them do, a spread of 0.32 eV. By axis, it is first reached at 4.04 eV along a, 3.82 eV along b and 4.13 eV along c. In between, the strongest absorption falls back to 0.62 per μm, at 4.00 eV.", "Up to 11 eV, the mean ε₂, smoothed by 0.1 eV, has 6 peaks, of which the lowest in energy and the most prominent are 0.96 at 4.2 eV, 1.9 at 5.8 eV, 1.9 at 9.3 eV and 2.4 at 10.5 eV."]}, "run_times": {"this_property": ["HSE06 single point with band energies (62 atoms, 12 k-points, bands at 3 k-points, spin-polarised): 3.1 min on 32 vCPUs (Intel Xeon).", "r²SCAN+U+rVV10 single point with independent-particle optics (62 atoms, 75 k-points, 355 bands, k·p interpolation between the k-points, spin-polarised): 7.1 min on 16 vCPUs (AMD EPYC).", "r²SCAN+U+rVV10 single point with independent-particle optics (62 atoms, 75 k-points, 1 k-point for the optics, 112 empty bands, spin-polarised): 6.7 min on 16 vCPUs (AMD EPYC).", "Together these used 5.3 vCPU-hours."]}}